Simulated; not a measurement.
{"formula": "TiNbNi14", "space_group": "P4/mmm", "property": "electric field gradients and quadrupole couplings", "method": {"name": "r²SCAN", "program": "our DFT code", "known_error": "In our tests on 74 crystals, none a known magnet or with a U, 83 quadrupole couplings lay typically 10% from the measured ones, but small ones can be far off, and in four salts with nearly degenerate d orbitals Fe's Mössbauer splittings were mostly 1.6 to 3 times too large."}, "notes": ["The gradients are for atoms at rest. Vzz is the tensor's principal value of largest size. A coupling is the size of eQVzz/h, for the isotope's tabulated quadrupole moment Q (Stone, IAEA, INDC(NDS)-0833, 2021). A site's number counts its element's sites in the structure's order.", "The gradients are those of the magnetic state, whose order, uneven filling of the orbitals or slight distortion can give a site a gradient or an asymmetry that the structure's symmetry forbids. Where it makes a site's atoms differ, the largest is given. An NQR line leaves out the hyperfine field of that order, which would split it.", "The remaining notes are on the crystal's structure and ground state.", "r²SCAN can give a metal moments that are too large, or that the real one lacks, and can choose the wrong order."], "caution": "Some of these results are doubtful; see the notes after them.", "values": {"sites": {"Ti": {"Vzz_1e21_V_per_m2": -0.39, "asymmetry": 0.0, "isotope": "49Ti", "quadrupole_coupling_size_MHz": 2.3, "highest_NQR_line_MHz": 0.494}, "Nb": {"Vzz_1e21_V_per_m2": -0.63, "asymmetry": 0.0, "Vzz_axis": "along c", "isotope": "93Nb", "quadrupole_coupling_size_MHz": 4.9, "highest_NQR_line_MHz": 0.816}, "Ni1": {"Vzz_1e21_V_per_m2": -3.37, "asymmetry": 0.0, "isotope": "61Ni", "quadrupole_coupling_size_MHz": 13.2, "highest_NQR_line_MHz": 6.6}, "Ni2": {"Vzz_1e21_V_per_m2": -2.52, "asymmetry": 0.0, "isotope": "61Ni", "quadrupole_coupling_size_MHz": 9.86, "highest_NQR_line_MHz": 4.93}, "Ni3": {"Vzz_1e21_V_per_m2": 1.87, "asymmetry": 0.73, "isotope": "61Ni", "quadrupole_coupling_size_MHz": 7.32, "highest_NQR_line_MHz": 3.98}, "Ni4": {"Vzz_1e21_V_per_m2": -4.61, "asymmetry": 0.33, "isotope": "61Ni", "quadrupole_coupling_size_MHz": 18.1, "highest_NQR_line_MHz": 9.19}, "Ni5": {"Vzz_1e21_V_per_m2": 0.32, "asymmetry": 0.68, "isotope": "61Ni", "quadrupole_coupling_size_MHz": 1.26, "highest_NQR_line_MHz": 0.675}}}, "structure": {"cell": {"a": 5.027, "c": 7.055}, "sites": [["Ti", "1a", 0, 0, 0], ["Nb", "1c", 0.5, 0.5, 0], ["Ni", "1b", 0, 0, 0.5], ["Ni", "1d", 0.5, 0.5, 0.5], ["Ni", "2e", 0, 0.5, 0.5], ["Ni", "2f", 0, 0.5, 0], ["Ni", "8r", 0.2484, 0.2484, 0.258]], "relaxed_in": "r²SCAN", "starting_structure": "a calculated one from the Alexandria database"}, "ground_state": {"method": "r²SCAN", "program": "our DFT code", "energy_above_hull_meV_per_atom": 40, "magnetic_order": "ferromagnetic"}, "notes_on_the_results": {"notes": ["By Löwdin's projections, Nb's d orbitals hold 4.51 electrons, and dxy + dx²−y² − (dxz + dyz)/2 − dz² is −0.02, with z along the axis of Vzz. These counts move charge from anions to cations, so they compare only between sites with like neighbours, and to about 0.03 electron. A positive imbalance makes Vzz more positive, but uneven p orbitals, which aren't counted, often outweigh it.", "The gradient at Ni1, Ni2, Ni3, Ni4 and Ni5 is less sure than the known error says. In our repeats of gradients over 0.3 × 10²¹ V/m² that passed our other checks, our DFT code's and VASP's sizes differed by over a quarter at 17 of 48 sites of Ni and 12 of 44 of Ir, against 4% of all others.", "At Ti, Ni1, Ni2, Ni3, Ni4 and Ni5, a coarser mesh of k-points may change the gradient by up to a quarter, or by 0.04 × 10²¹ V/m² where it is small."]}, "run_times": {"this_property": ["Our DFT code, r²SCAN single point with electric field gradients, 2 runs (16 atoms, spin-polarised): 76 s (490 k-points) and 2.5 min (1,134 k-points) on 16 vCPUs (Intel Xeon).", "Our DFT code, r²SCAN single point (16 atoms, 1,176 k-points, spin-polarised): 3.1 min on 16 vCPUs (Intel Xeon).", "Together these used 1.8 vCPU-hours."]}}